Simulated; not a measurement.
{"formula": "Y4SiSbTe2", "space_group": "P2/m", "property": "Bader charges", "method": {"name": "r²SCAN+rVV10, with Bader's analysis of the density", "program": "our DFT code", "known_error": "In our tests on over 100 crystals, our DFT code's and VASP's mean charges of an element differed by 0.01 e in the median, and by about 0.3 e at most, in perchlorates, where our DFT code's match a calculation with all the electrons."}, "notes": ["Sites are numbered by element in the order of the structure's list, and are given only where an element's atoms differ by 0.05 e or more.", "A Bader charge is not an oxidation state: in a salt it's usually smaller, and in an alloy it also counts how the atoms share the space.", "Our own script averages the atoms' charges, and gives any maximum of the density on a bond between two like atoms of a non-metal or metalloid to those atoms.", "Electrons between the atoms, as in an electride, count as an atom's unless the density has a maximum there.", "The values leave out spin–orbit coupling."], "values": {"mean_charges_e": {"Y": 1.72, "Si": -2.18, "Sb": -1.82, "Te": -1.43}, "charges_of_unlike_sites_e": {"Te1": -1.46, "Te2": -1.41}, "mean_basin_volumes_Å3": {"Y": 16.8, "Si": 36.3, "Sb": 40.6, "Te": 41.3}}, "structure": {"cell": {"a": 7.467, "b": 4.283, "c": 7.507, "beta": 109.27}, "sites": [["Y", "2m", 0.2416, 0, 0.771], ["Y", "2n", 0.2291, 0.5, 0.2237], ["Si", "1a", 0, 0, 0], ["Sb", "1e", 0.5, 0.5, 0], ["Te", "1f", 0, 0.5, 0.5], ["Te", "1g", 0.5, 0, 0.5]], "relaxed_in": "r²SCAN+rVV10", "starting_structure": "a calculated one from the Alexandria database"}, "ground_state": {"method": "r²SCAN+rVV10", "program": "our DFT code", "energy_above_hull_meV_per_atom": 11, "magnetic_order": "none"}, "run_times": {"this_property": ["Our DFT code, r²SCAN+rVV10 single point with Bader charges (8 atoms, 384 k-points): 12 s on 16 vCPUs (AMD EPYC)."]}}